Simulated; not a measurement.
{"property": "cleavage", "host": "Pt", "host_structure": "fcc", "plane": "(3 1 1)", "series": ["The cleavage of fcc Pt", "The cleavage of fcc crystals on (3 1 1)"], "definition": "The work of separation is the energy to part the crystal at a cut, per unit area, and so is the sum of the two new faces' energies. The rigid one moves the two sides apart with no atom relaxed, and the traction is its slope with the opening. The cut is the one with the lowest relaxed work that was found in the plane's own cell, and the lowest work also counts any wider cell that was searched. Griffith's toughness is the stress intensity at which a sharp mode-I crack on this plane releases the lowest work, by anisotropic elasticity in plane strain. It is given as a range over the directions of the crack's front. It leaves out lattice trapping and plastic flow, so a ductile metal's real toughness is far higher. The z axis is the plane's normal, so a slab's upper face is (3 1 1).", "method": "r²SCAN in VASP 6.6.1 (a patched build), on 13 atoms that are 15.4 Å thick, in a cell of 2.79 × 4.83 Å at 73°, with about 12.5 Å of vacuum once they're apart. The learned potential PET-MAD ranked 1 cut of the plane's own cell, and searched the lowest for other forms, in 32 relaxations from shakes and bursts of heat. It searched 2 doubled cells and the 2×2 one likewise, for reconstructions and stepped cuts, in 271 more. r²SCAN then relaxed the starts that are listed, and every value and structure here is DFT's. No atom was added or removed, and a reconstruction of a longer period would be missed. Proposed forms in which a layer peels off, or a whole dense plane of a clean face slides onto other sites, were left out, since in a metastable crystal they begin another phase. The slab's middle, with 3 of its atoms, was held as in the crystal. The rest was relaxed on 108 k-points, and the energy is on 243 k-points, with Methfessel–Paxton smearing of 0.16 eV and, where its faces differ, a dipole correction. A relaxation had that only if the slab has a gap and its two vacuum levels differ by over 1 eV. The closed cell has the same points in the plane, and its cut was opened by lengthening its third vector, with fewer points along that as it opens, which can move the curve's tail by up to 3% of the work. All values are from plane waves to 600 eV and the PAW dataset Pt_sv_GW. Stresses were corrected for the basis's Pulay stress. The clean cells were run without spin. PBEsol, RPBE and r²SCAN+rVV10 repeated the key energies, and the traction at r²SCAN's peak, as single points on its structures, strained to their own lattices, but for r²SCAN+rVV10, which is on r²SCAN's. The other functionals had the starting moments of r²SCAN's magnetic states, and tried no others. Bader's charges are from critic2. Neighbours are listed out to 3.40 Å, or to 1.22 times the nearest one's distance if that is more, and gaps are those on the k-mesh. There is no spin–orbit coupling, zero-point motion or temperature.", "known_errors": "The main method missed its check against published measurements, most of them taken from abstracts or at second hand: Griffith's toughness was off by 64% (1.3 MPa√m) at the median of 12 measured planes of metallic crystals, and too low in 9, as plastic flow adds to the real one, and the order was right in 60% of the pairs whose measurements differ by over 30%. The plane of lowest toughness was one that is seen to cleave most readily in 36 of 47 crystals. In a sample of planes, a finer k-mesh or a thicker slab moved the work by under 1%, but by 3% where a face reconstructs deeply. Single points in a second code, our DFT code, on the same structures gave most works within 2%, and all within about 4%. With dispersion a slab still attracts its images: twice the vacuum raised such functionals' works by up to 0.013 J/m², which is 3% of a layered crystal's. A harder search of the wider cells was then added wherever a wider form competes, except in metallic elements, but such a plane may have a still lower one. The traction is that of the cut of the lowest rigid work, and on the learned potential another cut's peak is over 10% lower in 4% of planes.", "doubts": ["r²SCAN gives the unstrained Pt moments of up to 0.41 μB, which lower it by 3 meV an atom. It isn't a ferromagnet, so that was taken as the functional's error, and its own atoms were given no moments."], "rigid_work_of_separation_J_per_m2": {"r2SCAN": 4.36, "PBEsol": 4.76, "RPBE": 3.39, "r2SCAN+rVV10": 5.2}, "relaxed_work_of_separation_J_per_m2": {"r2SCAN": 3.97, "PBEsol": 4.4, "RPBE": 3.09, "r2SCAN+rVV10": 4.79}, "relaxed_work_of_separation_in_a_wider_cell_J_per_m2": {"r2SCAN": 3.9, "PBEsol": 4.33, "RPBE": 3.02, "r2SCAN+rVV10": 4.74}, "agreement_on_the_lowest_work": "The methods span 1.72 J/m², or 43% of their mean size.", "peak_traction_GPa": {"r2SCAN": 27.3, "PBEsol": 30.4, "RPBE": 23.4, "r2SCAN+rVV10": 29.8}, "agreement_on_the_traction": "The methods span 7 GPa, or 25% of their mean size.", "opening_at_the_peak_r2SCAN_ang": 0.55, "Griffith_toughness_r2SCAN_MPa_sqrt_m": [0.79, 0.8], "stiffness_along_the_normal_r2SCAN_GPa": 333, "cut": {"bonds_broken_in_the_cell": "7 Pt–Pt of 2.79 Å", "outermost_atoms": "1 Pt on both faces", "gap_between_its_atomic_planes_ang": 1.19, "bonds_broken_per_nm2": 54.4, "rigid_work_per_broken_bond_r2SCAN_eV": 0.5}, "perfect_crystal_r2SCAN": {"space_group": "Fm-3m (225)", "conventional_cell_to_which_the_indices_refer": {"a_ang": 3.94}, "atoms": [{"element": "Pt", "neighbours_ang": "12 Pt at 2.786", "bader_charge_e": 0.0}]}, "rigid_opening_r2SCAN": {"columns": ["opening_ang", "energy_J_per_m2", "traction_GPa"], "rows": ["0 | 0.0 | 0.04", "0.15 | 0.131 | 15.6", "0.3 | 0.434 | 23.7", "0.45 | 0.818 | 26.8", "0.55 | 1.089 | 27.3", "0.6 | 1.226 | 27.2", "0.8 | 1.755 | 25.4", "1.05 | 2.345 | 21.7", "1.4 | 3.007 | 16.1", "1.9 | 3.64 | 9.55", "2.6 | 4.089 | 3.9", "3.6 | 4.301 | 0.9", "apart | 4.356 | –"]}, "starts_on_the_coarser_mesh_r2SCAN": [{"start": "the rigid cut", "work_J_per_m2": 3.97, "ended": "as the one given"}, {"start": "a shake of the best", "work_J_per_m2": 3.97}, {"start": "the potential's lowest", "cells": 2, "cut": "another, which is stepped", "work_J_per_m2": 3.9, "ended": "as the one given"}], "relaxed_slab_r2SCAN": {"work_function_eV": 5.61, "outermost_atoms_of_either_face": [{"element": "Pt", "depth_ang": 0.0, "moved_outwards_ang": -0.18, "moved_sideways_ang": 0.2, "neighbours_ang": "3 Pt at 2.658, 2 Pt at 2.707, 2 Pt at 2.786", "bader_charge_e": -0.04}, {"element": "Pt", "depth_ang": 0.85, "moved_outwards_ang": 0.16, "moved_sideways_ang": 0.2, "neighbours_ang": "3 Pt at 2.658, 2 Pt at 2.750, 2 Pt at 2.786, 2 Pt at 2.943, 1 Pt at 3.041", "bader_charge_e": 0.0}, {"element": "Pt", "depth_ang": 2.24, "moved_outwards_ang": -0.05, "moved_sideways_ang": 0.01, "neighbours_ang": "2 Pt at 2.707, 4 Pt at 2.748, 2 Pt at 2.757, 1 Pt at 2.775, 2 Pt at 2.786, 1 Pt at 3.041", "bader_charge_e": 0.02}], "structure": {"cell_ang": [[2.786, 0.0, 0.0], [1.393, 4.62, 0.0], [0.0, 0.0, 26.8]], "atoms_ang": ["Pt 1.393 -2.299 6.431", "Pt 2.786 -4.397 7.278", "Pt 4.179 -6.314 8.672", "Pt 5.572 -8.397 9.796", "Pt 6.965 -10.489 11.009", "Pt 8.357 -12.599 12.189", "Pt 9.750 -14.699 13.377", "Pt 11.143 -16.799 14.565", "Pt 12.536 -18.909 15.745", "Pt 13.929 -21.002 16.959", "Pt 15.322 -23.084 18.082", "Pt 16.715 -25.002 19.477", "Pt 18.108 -27.100 20.323"]}}, "slab_in_the_wider_cell_r2SCAN": {"cell": "2.79 × 9.24 Å", "sort": "a stepped cut, which shares the atoms otherwise between the sides", "work_function_eV": 5.62, "outermost_atoms_of_either_face": [{"element": "Pt", "depth_ang": 0.0, "neighbours_ang": "1 Pt at 2.684, 4 Pt at 2.699, 2 Pt at 2.786", "bader_charge_e": -0.09}, {"element": "Pt", "depth_ang": 0.89, "neighbours_ang": "2 Pt at 2.666, 2 Pt at 2.696, 2 Pt at 2.786, 2 Pt at 2.815, 1 Pt at 2.960", "bader_charge_e": -0.01}, {"element": "Pt", "depth_ang": 0.95, "neighbours_ang": "2 Pt at 2.686, 2 Pt at 2.763, 4 Pt at 2.781", "bader_charge_e": -0.03}, {"element": "Pt", "depth_ang": 1.84, "neighbours_ang": "2 Pt at 2.666, 1 Pt at 2.688, 2 Pt at 2.749, 2 Pt at 2.786, 1 Pt at 2.940, 2 Pt at 2.991", "bader_charge_e": -0.01}, {"element": "Pt", "depth_ang": 2.26, "neighbours_ang": "4 Pt at 2.699, 2 Pt at 2.748, 4 Pt at 2.781, 1 Pt at 2.821, 1 Pt at 2.960", "bader_charge_e": 0.07}], "structure": {"cell_ang": [[2.786, 0.0, 0.0], [0.0, 9.24, 0.0], [0.0, 0.0, 27.9]], "atoms_ang": ["Pt -1.393 -2.244 6.534", "Pt -1.393 0.266 7.483", "Pt -2.785 -4.372 7.428", "Pt -2.785 -1.746 8.794", "Pt -4.178 -6.438 8.376", "Pt -4.178 -3.880 9.824", "Pt -5.571 -8.344 9.784", "Pt -5.571 -5.907 10.969", "Pt -6.964 -10.478 11.046", "Pt -6.964 -7.980 12.189", "Pt -8.357 -12.599 12.189", "Pt -8.357 -10.079 13.377", "Pt -9.750 -14.699 13.377", "Pt -9.750 -12.179 14.565", "Pt -11.143 -16.799 14.565", "Pt -11.143 -14.279 15.753", "Pt -12.536 -18.899 15.753", "Pt -12.536 -16.401 16.896", "Pt -13.929 -20.972 16.973", "Pt -13.929 -18.534 18.158", "Pt -15.322 -22.998 18.118", "Pt -15.322 -20.441 19.567", "Pt -16.715 -25.132 19.148", "Pt -16.715 -22.506 20.514", "Pt -18.107 -27.145 20.459", "Pt -18.107 -24.635 21.408"]}}, "run_times": ["r²SCAN relaxation of the crystal, in VASP (1 atoms): 177 s on 16 vCPUs (AMD EPYC).", "a search of cuts and their faces on the learned potential PET-MAD (13 atoms): 133 s on 16 vCPUs (AMD EPYC).", "r²SCAN relaxation of a slab, in VASP (13 atoms): 2,515 s on 16 vCPUs (AMD EPYC).", "r²SCAN relaxation of a slab, from a shake, in VASP (13 atoms): 2,977 s on 16 vCPUs (AMD EPYC).", "r²SCAN single point of the closed cell, in VASP (13 atoms): 1,022 s on 16 vCPUs (AMD EPYC).", "r²SCAN single point of a slab, in VASP, 2 runs (13 atoms): 1,890 to 2,129 s each on 16 vCPUs (AMD EPYC).", "r²SCAN single point of a partly opened cut, in VASP, 11 runs (13 atoms): 1,689 to 5,026 s each on 16 vCPUs (AMD EPYC, Intel Xeon).", "PBEsol relaxation of the crystal, in VASP (1 atoms): 25 s on 16 vCPUs (AMD EPYC).", "PBEsol single point of the closed cell, in VASP (13 atoms): 771 s on 16 vCPUs (AMD EPYC).", "PBEsol single point of a slab, in VASP, 2 runs (13 atoms): 664 to 771 s each on 16 vCPUs (AMD EPYC).", "PBEsol single point of a partly opened cut, in VASP (13 atoms): 743 s on 16 vCPUs (AMD EPYC).", "RPBE relaxation of the crystal, in VASP (1 atoms): 25 s on 16 vCPUs (AMD EPYC).", "RPBE single point of the closed cell, in VASP (13 atoms): 816 s on 16 vCPUs (AMD EPYC).", "RPBE single point of a slab, in VASP, 2 runs (13 atoms): 553 to 557 s each on 16 vCPUs (AMD EPYC).", "RPBE single point of a partly opened cut, in VASP (13 atoms): 1,042 s on 16 vCPUs (AMD EPYC).", "r²SCAN+rVV10 single point of the closed cell, in VASP (13 atoms): 1,019 s on 16 vCPUs (AMD EPYC).", "r²SCAN+rVV10 single point of a slab, in VASP, 2 runs (13 atoms): 1,519 to 2,874 s each on 16 vCPUs (AMD EPYC).", "r²SCAN+rVV10 single point of a partly opened cut, in VASP (13 atoms): 3,106 s on 16 vCPUs (AMD EPYC).", "a search of faces in a wider cell on the learned potential PET-MAD, 3 runs (26 to 52 atoms): 167 to 631 s each on 16 vCPUs (Intel Xeon).", "r²SCAN relaxation of a slab, in VASP, 2 runs (26 atoms): 2,121 to 4,360 s each on 32 vCPUs (AMD EPYC, Intel Xeon).", "r²SCAN single point of a slab, in VASP, 2 runs (26 atoms): 3,718 to 4,912 s each on 32 vCPUs (AMD EPYC).", "PBEsol single point of a slab, in VASP, 2 runs (26 atoms): 1,327 to 1,898 s each on 32 vCPUs (AMD EPYC).", "RPBE single point of a slab, in VASP, 2 runs (26 atoms): 1,450 to 1,491 s each on 32 vCPUs (AMD EPYC).", "r²SCAN+rVV10 single point of a slab, in VASP, 2 runs (26 atoms): 3,260 to 3,331 s each on 32 vCPUs (AMD EPYC, Intel Xeon).", "r²SCAN phonons and stiffness of the unstrained crystal, in VASP (32 atoms): 3,507 s on 32 vCPUs (AMD EPYC)."]}